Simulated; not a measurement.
{"formula": "MgRh3B", "space_group": "Pm-3m", "property": "plasma frequency and Fermi velocity", "method": {"name": "r²SCAN", "program": "The DFT code and BoltzTraP2 26.3.1", "known_error": "In our tests on 28 metals, its plasma frequencies missed the measured ones by 13% in the median and were mostly too high, most of all in the magnets Fe and FeSn, at 1.7 and 2.6 times the measured."}, "notes": ["BoltzTraP2 interpolated the bands from 728 irreducible k-points. The sums over the Fermi surface are at 300 K, without spin–orbit coupling. The plasma frequency is Drude's, unscreened. All electrons are taken to have one mean free path λ, which isn't calculated. Correlations that make electrons heavier are left out."], "values": {"plasma_frequency_eV": 4.42, "rms_fermi_velocity_1e5_m_per_s": 4.03, "resistivity_times_mean_free_path_1e-16_ohm_m2": 10.6}, "structure": {"cell": {"a": 4.071}, "sites": [["Mg", "1a", 0, 0, 0], ["Rh", "3c", 0, 0.5, 0.5], ["B", "1b", 0.5, 0.5, 0.5]], "relaxed_in": "r²SCAN", "starting_structure": "a calculated one from the Alexandria database"}, "ground_state": {"method": "r²SCAN", "program": "dft", "energy_above_hull_meV_per_atom": 48, "magnetic_order": "none"}, "notes_on_the_results": {"notes": ["On their own k-mesh, these sums have 0.62 states per eV and atom at the Fermi level."]}, "run_times": {"this_property": ["r²SCAN single point with band energies, 6 runs (5 atoms, 686 k-points): from 6 s (bands at 55 k-points) to 13 s (bands at 320 k-points) on 4 vCPUs (AMD EPYC), summing to 59 s.", "r²SCAN single point with band energies (5 atoms, 686 k-points, bands at 728 k-points): 7 s on 16 vCPUs (AMD EPYC).", "BoltzTraP2, band interpolation and Boltzmann transport, 4 runs (5 atoms): from 5 s (6 bands, 55 irreducible k-points) to 16 s (6 bands, 728 irreducible k-points) on 4 vCPUs (AMD EPYC), summing to 32 s.", "Together these used 7.9 vCPU-minutes."]}}